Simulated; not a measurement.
{"formula": "BaMg6", "space_group": "Pnma", "property": "relaxed structure and formation energy", "method": {"name": "r²SCAN", "program": "dft", "known_error": "On alloys and other crystals with few anions or none in our tests, it missed measured formation enthalpies by 0.05 eV per atom and volumes by 1.5% on average. Its competing phases and elements may have used any of our builds. Put on one zero, their energies agreed within 0.13 meV per atom in nine of ten, but about one magnetic run in fifty ended in another state."}, "notes": ["A learned potential took the relaxation's first steps, and DFT finished it. No distortion of lower symmetry was looked for, except any that an order of spins or orbitals brings, so the crystal may be unstable against one.", "The hull is built from a list of measured and predicted phases of these elements, in the same method. Most of those were relaxed by a learned potential and then loosely by DFT, which in a few left the potential's cell as it was.", "The states at the Fermi level are averaged over about 0.1 eV.", "A label such as Mg1 counts that element's sites, in the structure's order.", "The formation energy is relative to bcc Ba and hcp Mg.", "Our list of phases has no other structure of this formula, so none was compared."], "values": {"formation_energy_eV_per_atom": -0.046, "energy_above_hull_meV_per_atom": 28, "cohesive_energy_eV_per_atom": 1.8, "band_gap_eV": 0.0, "states_at_fermi_level_per_eV_per_atom": 0.45, "unenhanced_sommerfeld_coefficient_mJ_per_K2_per_mol_of_atoms": 1.05, "density_g_per_cm3": 2.42, "volume_Å3_per_atom": 27.81, "magnetic_order": "none", "dimensions_of_bonding": 3, "is_polar": false, "nearest_neighbours_Å": {"Mg–Mg": 2.96, "Ba–Mg": 3.53}, "neighbours": {"Ba": "19 Mg at 3.53 to 4.13 Å", "Mg1": "9 Mg at 3.06 to 3.71 Å and 3 Ba (2 at 3.53 and 1 at 3.60 Å)", "Mg2": "9 Mg at 3.02 to 3.36 Å and 3 Ba (2 at 3.96 and 1 at 3.99 Å) [icosahedron]", "Mg3": "10 Mg at 3.15 to 3.69 Å and 4 Ba (1 at 3.95, 1 at 4.00 and 2 at 4.13 Å)", "Mg4": "8 Mg (5 at 3.15 to 3.26 and 3 at 3.69 to 3.71 Å) and 3 Ba (1 at 3.58 and 2 at 3.59 Å)", "Mg5": "9 Mg at 2.96 to 3.34 Å and 3 Ba (1 at 3.93, 1 at 3.94 and 1 at 4.05 Å) [icosahedron]"}, "lowest_mixture_of_other_formulas": [{"formula": "Ba2Mg17", "space_group": "R-3m", "share_of_atoms": 0.63, "formation_energy_eV_per_atom": -0.068, "structure_is_from": "the Materials Project"}, {"formula": "Ba6Mg23", "space_group": "Fm-3m", "share_of_atoms": 0.37, "formation_energy_eV_per_atom": -0.084, "structure_is_from": "the Materials Project"}], "energy_above_that_mixture_meV_per_atom": 28}, "structure": {"cell": {"a": 10.032, "b": 6.082, "c": 12.764}, "sites": [["Ba", "4c", 0.2422, 0.25, 0.06], ["Mg", "4c", 0.0867, 0.25, 0.5184], ["Mg", "4c", 0.1868, 0.25, 0.7507], ["Mg", "4c", 0.3586, 0.25, 0.3559], ["Mg", "4c", 0.4435, 0.25, 0.5935], ["Mg", "8d", 0.0662, 0.0069, 0.3092]], "relaxed_in": "r²SCAN", "before_relaxation": {"source": "a calculated one from the Alexandria database", "space_group": "Pnma", "cell": {"a": 9.92, "b": 6.179, "c": 12.781}, "sites": [["Ba", "4c", 0.2419, 0.25, 0.0604], ["Mg", "4c", 0.0917, 0.25, 0.5193], ["Mg", "4c", 0.1862, 0.25, 0.7532], ["Mg", "4c", 0.3583, 0.25, 0.355], ["Mg", "4c", 0.4385, 0.25, 0.5934], ["Mg", "8d", 0.0664, 0.0085, 0.311]]}}, "notes_on_the_results": {"notes": ["No moments survive from a start with parallel spins."]}, "run_times": {"relaxation_and_ground_state": ["The learned potential PET-MAD, first guess at the structure, which DFT may not use (28 atoms): 12 s on 4 vCPUs (AMD EPYC).", "r²SCAN single point (28 atoms, 12 k-points, spin-polarised): 54 s on 4 vCPUs (Intel Xeon).", "r²SCAN single point, 3 runs (28 atoms): from 15 s (54 k-points, light settings) to 24 s (120 k-points) on 16 vCPUs (Intel Xeon), summing to 55 s.", "r²SCAN relaxation, 2 runs (28 atoms, 4 steps): 28 s (48 k-points) and 84 s (120 k-points) on 16 vCPUs (Intel Xeon).", "r²SCAN single point with band energies (28 atoms, 60 k-points, bands at 87 k-points): 70 s on 16 vCPUs (Intel Xeon).", "Together these used 68 vCPU-minutes."]}}